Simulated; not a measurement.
{"material": "amorphous Ge₄₈Sb₇Se₃₀Te₁₅", "family": "selector and phase-change alloys", "design": {"base": "Ge", "second": "Te", "second_percent": 15, "third": "Se", "third_percent": 30, "fourth": "Sb", "fourth_percent": 7}, "nominal_atomic_percent": {"Ge": 48.0, "Sb": 7.0, "Se": 30.0, "Te": 15.0}, "method": "One cell of this glass, which learned potentials quenched from the melt and DFT then relaxed. One cell's values scatter about the glass's. The melts were cooled under a load, which was chosen to bring six trial glasses near their measured densities. So fast a quench leaves more disorder than a real glass has, and the composition may really crystallise or unmix. VASP then calculated the cells in r²SCAN+rVV10 at one k-point, without spin. A cell counts as relaxed if no force is over 0.15 eV/Å. A learned potential proposes how the ions follow a strain or a field, and directions in which it slides are pinned. That can leave one cell's modulus a fifth too high. The moduli are Voigt's averages, an upper bound. Neighbours are counted within 0.4 Å of the sum of their covalent radii but not across four-membered rings, and their means are over the atoms. The mean bond length averages each kind of bond's median. The formation energy is from the elements' crystals and molecules, whose runs had their own cutoff and k-meshes, with no correction. The electrons' responses are plain r²SCAN's. The spectrum is of independent electrons on a finer mesh, with the empty bands raised by HSE06's shift. Tauc's line is fitted where α is 100,000 to 400,000 per cm. The index is at 1550 nm, from that spectrum alone. The index leaves out the defects' absorption, below the Tauc gap or under 0.25 eV in r²SCAN. A nearly gapless cell's index can be a fifth from the others'.", "check_against_measurements": {"summary": "Against measurements on chalcogenide films and glasses, this method's mean error, and its root-mean-square error in a change, were: density 3% low and 4% (32 cases, and 1 with no value); Young's modulus 14% low and 20% (32 cases); index 7% high and 11% (18 cases); dielectric constant κ 4% high and 24% (8 cases, and 2 with no value); Tauc gap 22% low and 29% (27 cases). Over amorphous materials of all sorts, they were 1% high and 2% for 50 bond lengths, and 1% high and 13% for 53 coordination numbers. Between like materials the Tauc gap did no better than predicting no change. There were too few cases to judge dielectric constant κ. No formation energy or thermal conductivity was compared.", "properties": {"density": {"bar": "met", "least_change_taken_as_resolved": "10%"}, "Young's modulus": {"bar": "missed, with an error in a change of 20%, against a bar of 13% and 44% for predicting no change", "least_change_taken_as_resolved": "22%"}, "refractive index": {"bar": "missed, with an error in a change of 11%, against a bar of 3.5% and 22% for predicting no change", "least_change_taken_as_resolved": "13%"}, "mean bond length": {"bar": "missed, with an error in a change of 2.7% among films, against a bar of 2% and 22% for predicting no change", "least_change_taken_as_resolved": "4%"}, "mean coordination number": {"bar": "missed, with an error in a change of 13% (15% among films), against a bar of 10% and 69% for predicting no change", "least_change_taken_as_resolved": "17%"}}, "failed": {"Tauc gap, between like materials": "an error in a change of 29%, against a bar of 9% and 24% for predicting no change"}}, "atoms_in_the_cell": {"Ge": 48, "Sb": 8, "Se": 30, "Te": 15}, "density_g_per_cm3": 5.258, "youngs_modulus_gpa": 36.639, "mean_coordination": 3.03, "mean_bond_length_angstrom": 2.573, "formation_energy_ev_per_atom": -0.027, "bulk_modulus_gpa": 26.347, "shear_modulus_gpa": 14.445, "failures": [], "structure_from_the_learned_potential": {"cubic_cell_side_angstrom": 14.089, "positions_angstrom": {"Ge": [[11.518, 9.936, 6.95], [5.74, 13.741, 2.376], [11.387, 2.703, 11.718], [10.087, 7.177, 4.04], [3.219, 11.457, 3.534], [2.149, 3.338, 6.074], [5.964, 2.656, 6.017], [10.376, 6.132, 7.855], [6.859, 7.85, 10.018], [2.287, 4.499, 14.031], [9.895, 3.138, 3.284], [9.403, 0.85, 8.872], [12.809, 6.322, 6.625], [1.849, 12.03, 10.165], [10.485, 3.944, 0.91], [4.254, 11.385, 7.455], [0.635, 9.304, 1.706], [13.395, 1.196, 11.998], [2.811, 3.706, 3.706], [7.103, 14.015, 8.644], [13.246, 12.872, 4.786], [7.59, 13.575, 4.355], [13.268, 3.287, 1.51], [6.36, 8.438, 7.473], [8.426, 4.706, 8.966], [4.819, 0.437, 9.862], [10.159, 11.336, 2.784], [0.041, 8.764, 4.113], [2.345, 8.477, 0.003], [4.472, 7.577, 0.999], [9.18, 7.97, 11.028], [10.06, 6.604, 12.985], [10.767, 0.967, 6.745], [2.142, 9.848, 11.945], [13.323, 12.797, 12.525], [7.367, 11.23, 11.25], [1.125, 2.123, 13.451], [10.521, 11.278, 9.582], [12.853, 9.616, 0.065], [6.584, 10.447, 1.931], [3.906, 2.931, 7.79], [1.559, 9.124, 6.312], [3.187, 1.162, 12.258], [2.156, 3.243, 9.67], [5.091, 4.631, 3.205], [9.632, 0.895, 4.486], [2.86, 1.575, 2.428], [9.296, 2.797, 10.371]], "Sb": [[6.892, 8.403, 0.219], [7.857, 2.219, 12.584], [5.545, 9.364, 11.88], [6.299, 9.981, 4.636], [13.636, 8.973, 11.679], [0.328, 5.242, 9.631], [6.521, 6.854, 4.174], [12.428, 3.193, 6.473]], "Se": [[3.39, 0.581, 7.802], [4.339, 12.118, 9.973], [6.271, 0.109, 6.31], [12.645, 6.743, 4.205], [10.184, 1.741, 13.802], [12.151, 13.149, 7.024], [3.513, 3.583, 11.622], [12.001, 11.873, 0.179], [0.675, 1.073, 1.548], [11.067, 7.681, 9.635], [0.435, 1.695, 6.269], [13.007, 11.284, 10.619], [5.988, 6.143, 6.555], [4.551, 11.598, 1.332], [9.412, 4.929, 4.852], [9.568, 10.262, 11.846], [10.507, 13.554, 10.504], [12.406, 3.692, 9.149], [3.541, 13.992, 3.982], [12.373, 10.407, 4.575], [8.518, 5.127, 14.066], [12.283, 2.713, 3.673], [6.501, 2.674, 3.459], [1.063, 11.571, 2.317], [11.181, 13.608, 3.194], [4.742, 5.14, 0.751], [13.58, 8.575, 7.664], [8.056, 3.008, 7.278], [9.707, 8.077, 6.384], [1.534, 6.545, 12.907]], "Te": [[1.796, 12.334, 13.014], [8.204, 12.323, 1.157], [1.586, 11.739, 6.816], [12.226, 5.095, 12.524], [1.088, 5.128, 2.402], [0.756, 0.89, 9.846], [10.81, 8.176, 0.873], [4.616, 1.592, 0.466], [3.824, 8.839, 8.308], [8.757, 11.344, 5.201], [3.894, 7.981, 3.523], [7.652, 11.381, 8.626], [6.265, 5.327, 10.337], [1.393, 5.726, 6.903], [6.781, 13.63, 12.207]]}}, "structure_relaxed_by_dft": {"cubic_cell_side_angstrom": 14.029, "positions_angstrom": {"Ge": [[11.392, 9.861, 7.014], [5.794, 13.707, 2.26], [11.193, 2.492, 11.744], [10.333, 7.18, 4.095], [3.246, 11.387, 3.433], [2.229, 3.519, 5.949], [5.891, 2.49, 5.993], [10.377, 5.954, 7.692], [6.725, 7.885, 9.956], [2.154, 4.504, 13.834], [9.837, 3.033, 3.288], [9.386, 0.883, 8.802], [13.254, 6.276, 7.115], [1.791, 12.128, 10.055], [10.296, 3.819, 0.932], [4.316, 11.461, 7.476], [0.697, 9.201, 1.751], [13.281, 1.119, 11.992], [2.84, 3.699, 3.554], [7.138, 13.899, 8.631], [13.198, 12.864, 4.714], [7.489, 13.434, 4.344], [13.193, 3.202, 1.47], [6.152, 8.431, 7.364], [8.331, 4.738, 8.772], [5.004, 0.627, 9.926], [10.136, 11.158, 2.826], [0.165, 8.704, 4.216], [2.348, 8.422, 14.005], [4.404, 7.45, 0.949], [9.097, 7.915, 10.897], [9.986, 6.51, 12.843], [10.741, 1.018, 6.709], [2.165, 9.748, 11.85], [13.304, 12.707, 12.626], [7.522, 11.212, 11.329], [1.153, 2.105, 13.285], [10.556, 11.268, 9.554], [12.767, 9.471, 0.167], [6.54, 10.327, 1.88], [4.019, 3.242, 7.691], [1.442, 9.407, 6.44], [3.158, 1.262, 11.964], [1.761, 3.366, 9.529], [5.147, 4.648, 3.049], [9.537, 0.81, 4.51], [2.851, 1.526, 2.335], [9.188, 2.857, 10.266]], "Sb": [[6.858, 8.258, 0.201], [7.656, 2.276, 12.459], [5.591, 9.415, 11.905], [6.213, 9.939, 4.664], [13.526, 8.947, 11.661], [13.633, 5.198, 10.025], [6.668, 7.065, 4.069], [12.359, 3.297, 6.425]], "Se": [[3.439, 0.906, 8.002], [4.312, 12.228, 9.951], [6.158, 13.999, 6.338], [12.84, 6.688, 4.609], [9.911, 1.6, 13.763], [12.134, 13.14, 6.984], [3.316, 3.675, 11.357], [12.016, 11.752, 0.339], [0.665, 1.017, 1.426], [11.041, 7.418, 9.605], [0.513, 1.888, 6.299], [12.949, 11.303, 10.684], [6.064, 6.151, 6.403], [4.559, 11.559, 1.208], [9.417, 4.917, 4.731], [9.686, 10.135, 11.82], [10.443, 13.539, 10.483], [12.192, 3.261, 9.11], [3.524, 13.905, 3.908], [12.442, 10.326, 4.664], [8.403, 5.009, 13.927], [12.246, 2.597, 3.619], [6.411, 2.514, 3.533], [1.059, 11.511, 2.291], [11.088, 13.488, 3.192], [4.573, 5.014, 0.533], [13.592, 8.733, 7.889], [8.029, 2.985, 7.083], [9.595, 7.961, 6.408], [1.502, 6.563, 12.701]], "Te": [[1.887, 12.256, 12.897], [8.265, 12.163, 1.174], [1.706, 12.022, 6.706], [12.213, 4.871, 12.616], [1.019, 5.092, 2.235], [0.669, 0.784, 9.785], [10.714, 8.013, 0.917], [4.559, 1.585, 0.329], [3.525, 8.88, 8.211], [8.733, 11.243, 5.226], [3.876, 7.776, 3.496], [7.687, 11.278, 8.677], [6.182, 5.303, 10.215], [1.875, 6.013, 6.676], [6.718, 13.573, 12.308]]}}, "run_times": ["melt and quench on a learned NEP in LAMMPS, and an anneal on PET-MAD-S 1.6, 6 runs (99 to 101 atoms): 1,143 to 1,308 s each on 4 vCPUs (AMD EPYC).", "r²SCAN+rVV10 relaxation in VASP, 6 runs (99 to 101 atoms): 1,040 to 2,371 s each on 16 vCPUs (AMD EPYC).", "r²SCAN response to a field in VASP, with no result: 5,919 s on 16 vCPUs (AMD EPYC).", "r²SCAN+rVV10 elastic constants in VASP, 6 runs (99 to 101 atoms): 854 to 1,592 s each on 16 vCPUs (AMD EPYC).", "HSE06 levels in VASP, 4 runs (99 to 101 atoms): 176 to 378 s each on 16 vCPUs (AMD EPYC, Intel Xeon).", "r²SCAN optical spectrum in VASP, 4 runs (99 to 101 atoms): 588 to 652 s each on 16 vCPUs (AMD EPYC).", "r²SCAN response to a field in VASP, 3 runs (99 to 101 atoms): 2,261 to 6,665 s each on 16 vCPUs (AMD EPYC).", "r²SCAN+rVV10 force constants in VASP, 3 runs (99 to 101 atoms): 352 to 703 s each on 16 vCPUs (AMD EPYC, Intel Xeon)."]}